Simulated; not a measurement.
{"formula": "MgSnO3", "space_group": "R3c", "property": "dielectric response", "method": {"name": "r²SCAN perturbation theory, at 0 K", "program": "dft", "known_error": "In our tests against measurements, in r²SCAN, electronic permittivities of main-group and closed-shell compounds were typically 4% too high (65 crystals), and static ones under 20 were 4% off (85, mostly measured at room temperature)."}, "notes": ["The indices and the reflectance, at normal incidence, hold well below the gap and above the vibrations, and the polarisability is by Clausius and Mossotti's relation. A single permittivity is a mean over directions, and the single index and the reflectance follow from the mean electronic permittivity. The principal indices are listed lowest first, and the birefringence is their spread.", "Tensors have x along a and y in the plane of a and b, and a Born tensor is that of the atom at its site's listed position, with a row for each direction of the field.", "The listed frequencies are harmonic, at Γ and transverse, with each degenerate set given once. Stability away from Γ wasn't calculated.", "The static permittivity is for a cell that keeps its shape, so it leaves out any part from a piezoelectric strain.", "The values leave out spin–orbit coupling.", "The remaining notes are on the crystal's structure and ground state.", "The gap in r²SCAN is typically 20 to 30% too narrow, by our tests."], "values": {"static_permittivity": 10.6, "electronic_permittivity": 3.74, "ionic_permittivity": 6.83, "refractive_index": 1.93, "principal_refractive_indices": [1.93, 1.937, 1.937], "birefringence": 0.006, "reflectance_below_the_gap": 0.101, "electronic_polarisability_Å3_per_formula_unit": 6.34, "static_permittivity_tensor": [[9.68, 0, 0], [0, 9.68, 0], [0, 0, 12.4]], "electronic_permittivity_tensor": [[3.75, 0, 0], [0, 3.75, 0], [0, 0, 3.73]], "born_charges_e": [{"site": "Mg", "mean": 2.05, "tensor": [[2.09, 0.17, 0], [-0.17, 2.09, 0], [0, 0, 1.98]]}, {"site": "Sn", "mean": 4.16, "tensor": [[4.11, 0.51, 0], [-0.51, 4.11, 0], [0, 0, 4.25]]}, {"site": "O", "mean": -2.07, "tensor": [[-1.84, -0.02, 0.11], [-0.05, -2.29, -0.51], [0.18, -0.55, -2.08]]}], "infrared_active_frequencies_cm-1": [222, 263, 283, 304, 308, 311, 373, 433, 459, 479, 535, 590, 649], "permittivity_that_each_adds": [0.17, 1.02, 0.89, 0.03, 1.35, 0.0, 0.56, 1.11, 0.2, 0.8, 0.22, 0.31, 0.17], "other_optical_frequencies_cm-1": [195, 366, 425, 527, 699], "highest_polar_longitudinal_frequency_cm-1": 728}, "measured": ["Measured on MgSnO3 (phase not stated): static permittivity 33 (ceramic, 293 K, at 1 MHz)."], "structure": {"cell": {"a": 5.239, "c": 14.04}, "sites": [["Mg", "6a", 0, 0, 0], ["Sn", "6a", 0, 0, 0.209], ["O", "18b", 0.0355, 0.3634, 0.2741]], "relaxed_in": "r²SCAN", "starting_structure": "a calculated one from the Alexandria database"}, "ground_state": {"method": "r²SCAN", "program": "dft", "energy_above_hull_meV_per_atom": 6, "magnetic_order": "none"}, "notes_on_the_results": {"notes": ["Of the 6.83 that the ions add to the mean permittivity, 1.35 comes from the vibration at 308 cm⁻¹ (kinetic energy 58% Mg and 42% O), 1.11 from that at 433 cm⁻¹ (65% O and 34% Mg) and 1.02 from that at 263 cm⁻¹ (44% O, 34% Sn and 22% Mg). The lowest vibration that adds 0.1 or more is at 222 cm⁻¹ (88% Sn), and adds 0.17. The polar vibrations' mean frequency, weighted by what each adds and taken over inverse squares, is 337 cm⁻¹.", "The lowest optical vibration's kinetic energy is 71% Sn and 26% Mg, and the highest one's 100% O."]}, "run_times": {"this_property": ["r²SCAN DFPT Γ-point phonons, permittivity and Born charges with their ground state (10 atoms, 108 k-points, 144-point k-mesh for the field's response in a reduced basis): 67 s on 16 vCPUs (AMD EPYC)."]}}